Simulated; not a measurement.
{"formula": "SrEuTiO4", "space_group": "I4mm", "property": "magnetic ordering temperature, exchange couplings and magnons", "method": {"name": "r²SCAN+U (U = 5.4 eV on Eu) linear response, with a classical Monte Carlo", "program": "The DFT code and UppASD 6.0.2", "known_error": "It gave 0.5 to 2.9 times the measured one, and came within a quarter for none."}, "notes": ["These values belong to the calculated collinear order, which may well not be the real one, and another order would have others.", "The spins are turned slightly, with all the electrons free to relax, and the energy is mapped on E = −Σ J e·e over pairs of unit vectors, so a positive J favours parallel spins.", "The model leaves out anisotropy, which can hold a collinear order against a small gain.", "The Curie–Weiss temperature is much rougher than an ordering temperature, and can have the wrong sign where couplings compete.", "A coupling's neighbours are the number of such pairs that an atom of its first site has, on average.", "With the same couplings, quantum spins S would have mean-field and Curie–Weiss temperatures (S + 1)/S times as large as these classical ones.", "The model leaves out the spins' dipolar energy, which matters where they order at a few kelvin.", "With a U the couplings and magnons may still be too strong. Classical spins order too low, which can hide that in the temperature.", "The remaining notes are on the crystal's structure and ground state.", "r²SCAN can make the volume of a compound of divalent Eu 5% too small.", "r²SCAN puts europium's filled 4f states too high, so the real gap may be much wider than r²SCAN's.", "r²SCAN can choose the wrong magnetic order, or give one to a crystal that really has none."], "caution": "Some of these results are doubtful; see the notes after them.", "values": {"neel_temperature_K": null, "mean_field_temperature_K": null, "curie_weiss_temperature_K": 9.2, "model_keeps_the_order": false, "magnon_bandwidth_meV": null, "mean_spins_with_what_they_induce_μB": {"Eu": 7.0}, "chief_couplings": [{"pair": "Eu–Eu", "distance_Å": 3.89, "neighbours": 4, "spins": "opposed", "J_meV": 0.38}, {"pair": "Eu–Eu", "distance_Å": 5.5, "neighbours": 4, "spins": "parallel", "J_meV": 0.18}, {"pair": "Eu–Eu", "distance_Å": 6.8, "neighbours": 8, "spins": "half opposed", "J_meV": 0.02}]}, "structure": {"cell": {"a": 3.887, "c": 12.443}, "sites": [["Sr", "2a", 0, 0, 0], ["Eu", "2a", 0, 0, 0.2885], ["Ti", "2a", 0, 0, 0.6454], ["O", "2a", 0, 0, 0.4841], ["O", "2a", 0, 0, 0.8057], ["O", "4b", 0, 0.5, 0.1475]], "relaxed_in": "r²SCAN", "starting_structure": "a calculated one, made by putting other elements into a structure from the Materials Project or the Crystallography Open Database and relaxing it with the learned potential PET-OMat"}, "ground_state": {"method": "r²SCAN", "program": "dft", "energy_above_hull_meV_per_atom": 0, "magnetic_order": "antiferromagnetic"}, "notes_on_the_results": {"notes": ["Europium's couplings are weak, so they can be sensitive to the PAW data, to the U, and to the orbitals on which that acts, which here are orthogonalised pseudo-atomic ones.", "In this calculation it is an insulator, with a gap of 0.62 eV. That is judged on a k-mesh, between whose points so narrow a gap may close.", "All of one atom's couplings add up to: Eu −0.81 meV. In such a sum each counts as positive where it favours this order. The model fades them out between 7 and 14 Å, and each sum is of the faded ones, though the chief couplings are given whole. In the model, parallel spins lie 1.6 meV per spin below this order, with the structure held.", "Cooled in UppASD, the model ends in another collinear order, 1.6 meV per spin below this order. In that state the Eu–Eu pairs at 3.89 Å that are opposed in this order have a mean cosine of +1.00, and the Eu–Eu pairs at 6.80 Å that are opposed in this order have a mean cosine of +1.00.", "In a classical Monte Carlo (UppASD) the cooled state orders at 6.4 K, against 9.2 K in mean field. Since that state isn't the collinear order that was calculated, neither of its temperatures is given as a value. Couplings from small turns may not hold so far from the calculated order, so they suggest only that turning some spins would lower it.", "The response is on a k-mesh of 162 points, with a smearing of 0.05 eV."]}, "run_times": {"this_property": ["r²SCAN+U single point (14 atoms, 96 k-points, spin-polarised, light settings): 28 s on 4 vCPUs (Intel Xeon).", "r²SCAN+U single point with exchange couplings (14 atoms, 162 k-points, spin-polarised): 7.7 min on 8 vCPUs (Intel Xeon).", "UppASD, classical Heisenberg Monte Carlo temperature scan with the model's ground state (2 spins and 118 couplings per cell, supercells of some thousands of spins): 1.8 min on 2 vCPUs (Intel Xeon).", "Together these used 67 vCPU-minutes."]}}